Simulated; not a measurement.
{"material": "amorphous SiO₂/largely crystalline HfO₂ with an oxide layer of 50% La and 50% Li", "family": "dipole layers between amorphous silica and largely crystalline hafnia", "design": {"dopant": "La", "codopant": "Li", "share": 50}, "added_cations_1e14_per_cm2": {"La": 3.63, "Li": 3.63}, "method": "Learned potentials made this structure. NEP89 quenched the two films, and PET-MAD relaxed them, and then, with every mass set to 25 u, melted the middle of the stack at 5000 K, held it at 3200 K for 4.5 ps, cooled it to 1400 K in 9 ps and then to 100 K, and relaxed it. r²SCAN at 500 eV (PAW, Γ point, dipole correction) then relaxed it for up to 12 steps, towards 0.12 eV/Å. Atoms tagged 0 stayed where the potentials put them, and those tagged 2 moved as one body. The undoped stacks' and crystalline oxides' values were calculated beforehand in the DFT code, with the same PAW files. A threshold shift is the vacuum step of a blank, which is the same stack with a layer of HfO₂, less this stack's.", "check_against_measurements": "This method missed its check: for six elements, differences between mean shifts were 0.32 V off, where 0.25 was allowed and predicting no change gives 0.44. That supports a large change's direction, and not its size. The other quantities are unchecked. No measured shift was compared for Li.", "limits": "There is no silicon channel, gate metal or fixed charge, and the layer was put at the interface by hand. The potentials have no explicit long-range electrostatics. PET-MAD's energies favour large dipoles more than r²SCAN's do, so it probably exaggerates differences between layers. The slab's free faces can set its gap. The melt's height is fixed by an assumed volume for each oxide, which the added thickness mostly repeats.", "note": "This is one small glass. Its step scatters from glass to glass by 0.6 to 1.2 V, depending on the layer, so only the mean of many is a prediction. A state's shares are as the DFT code divides it among the atoms, and another division would give other shares.", "zero_of_the_shifts": "The blank only adds HfO₂ to HfO₂, which should shift nothing, yet its vacuum step lies 0.26 ± 0.05 V from that of the stack with no layer, for an unknown cause. So the zero of these shifts is unsure by about that much, and those from the blank were mostly more negative than the measured ones.", "threshold_shift_of_all_cells_V": {"mean": -0.989, "standard_error": 0.079, "cells": 128, "mean_from_the_stack_with_no_layer": -0.724}, "r2SCAN": {"vacuum_step_hafnia_less_silica_eV": -0.931, "slab_gap_eV": 4.293, "highest_filled_state_shares": {"O": 0.92, "Si": 0.03, "Hf": 0.0, "Li": 0.01, "La": 0.04}, "lowest_empty_state_shares": {"O": 0.38, "Si": 0.0, "Hf": 0.61, "Li": 0.0, "La": 0.0}, "threshold_shift_V": -0.662, "largest_force_left_eV_per_angstrom": 0.074, "dopants": {"La": {"effective_coordination_number": 4.47, "oxygen_bond_angstrom": 2.371, "share_of_its_oxygens_on_Si": 0.72, "share_of_its_oxygens_on_Hf": 0.5}, "Li": {"effective_coordination_number": 3.01, "oxygen_bond_angstrom": 1.945, "share_of_its_oxygens_on_Si": 0.46, "share_of_its_oxygens_on_Hf": 0.46}}, "Si_O_Si_bridges": 40, "oxygens_on_one_Si": 16, "O_O_bonds": 0}, "structure_from_the_learned_potentials": {"cell_angstrom": [10.5, 10.5, 29.0], "elements": "O O O Si O O Si O O Si Si Si O O Si Si O Si O Si O Si Si Si O O Si O Si O O O Si Si O O Si O O Si O O Si O O O O O O O O O O Si O Si Si O O Si O O O O O O O O Si O O O O O O O Hf Hf Hf Hf Hf Hf O Hf O Hf O O O O Hf O Hf O O O Hf O O Hf O O O O O O Hf Hf O O O O Hf Hf O O O O O O O O O O Hf O O O O O Hf Hf Hf Hf O Hf O Hf O O O O O Hf O O O O Li O La La O La La Li O Li O Li", "tags": "1001000010000011101111011111001000101000010000101111001100011000011101012112222121111112122211222211221111112121212121112122212122112222121212211111111111111111", "positions_angstrom": [[4.708, 9.519, 17.735], [1.394, 6.51, 7.701], [8.62, 4.161, 5.443], [10.139, 5.497, 10.427], [8.257, 10.079, 8.983], [5.277, 7.773, 5.915], [3.845, 8.242, 6.483], [9.301, 0.424, 6.882], [5.076, 8.325, 10.399], [4.896, 7.31, 9.194], [1.675, 0.043, 9.069], [8.517, 4.153, 8.571], [9.757, 8.275, 7.615], [2.667, 0.768, 8.032], [8.325, 10.323, 10.619], [7.037, 2.509, 11.439], [5.954, 2.168, 12.533], [6.628, 7.547, 6.769], [4.255, 6.02, 9.983], [1.204, 8.733, 16.667], [3.784, 2.313, 9.977], [5.922, 6.098, 13.877], [4.367, 3.67, 6.486], [5.536, 9.458, 11.445], [9.738, 9.864, 11.305], [0.746, 4.374, 10.339], [8.57, 5.006, 12.839], [8.823, 9.651, 13.826], [2.022, 5.938, 6.318], [6.277, 7.185, 8.336], [7.145, 9.476, 11.322], [3.202, 4.806, 6.352], [3.911, 0.792, 7.021], [8.727, 9.536, 7.533], [6.397, 2.779, 9.926], [3.847, 7.892, 8.087], [10.154, 10.114, 12.922], [3.892, 2.138, 6.063], [4.679, 3.568, 8.075], [0.535, 7.675, 8.421], [0.061, 2.708, 6.612], [7.894, 3.795, 12.021], [7.195, 4.681, 6.114], [7.486, 8.92, 6.701], [1.434, 8.998, 8.665], [0.747, 5.16, 5.601], [9.778, 5.733, 12.031], [3.81, 9.864, 6.241], [0.074, 7.009, 9.858], [8.132, 1.354, 11.101], [4.938, 9.268, 12.904], [3.062, 1.633, 12.512], [7.202, 4.192, 7.652], [10.064, 4.243, 6.263], [7.471, 6.13, 13.331], [3.652, 5.929, 11.56], [5.148, 2.332, 9.004], [7.341, 6.294, 6.052], [0.371, 0.977, 8.868], [3.523, 1.119, 11.078], [2.273, 0.168, 10.551], [2.702, 7.331, 5.729], [9.688, 4.899, 7.714], [8.979, 2.593, 8.688], [5.714, 4.137, 5.636], [3.092, 4.454, 11.719], [4.89, 6.124, 12.662], [8.626, 5.075, 9.882], [9.943, 1.676, 7.736], [2.618, 7.112, 11.936], [5.21, 1.019, 8.017], [4.91, 0.323, 10.838], [9.997, 0.757, 23.557], [10.105, 9.462, 19.885], [2.976, 4.406, 19.875], [1.248, 3.15, 21.541], [3.0, 4.567, 22.022], [1.248, 1.905, 23.128], [8.254, 7.149, 23.132], [7.957, 4.248, 15.743], [6.5, 4.568, 22.021], [9.64, 0.252, 18.249], [7.477, 6.068, 16.452], [4.713, 8.357, 19.444], [8.612, 3.729, 17.464], [8.492, 0.96, 14.871], [2.738, 1.96, 18.946], [8.259, 8.399, 21.549], [3.308, 1.579, 16.07], [1.249, 5.678, 21.741], [10.0, 9.814, 22.035], [1.251, 8.399, 21.548], [1.204, 3.242, 19.404], [2.428, 3.652, 14.43], [10.004, 8.446, 23.511], [2.999, 8.448, 23.505], [8.249, 1.902, 23.127], [2.997, 3.2, 23.497], [7.054, 10.377, 15.901], [8.414, 3.18, 19.336], [9.998, 3.198, 23.502], [4.748, 0.429, 21.738], [7.87, 1.283, 18.725], [3.468, 6.529, 16.417], [5.81, 4.776, 14.883], [10.413, 8.485, 15.813], [3.27, 0.498, 17.614], [2.674, 5.758, 18.047], [4.751, 5.682, 21.733], [9.259, 4.459, 14.22], [6.497, 3.199, 23.492], [1.157, 9.98, 17.863], [2.997, 9.816, 22.031], [6.534, 10.497, 17.905], [3.004, 6.005, 23.55], [5.67, 6.999, 18.43], [8.251, 0.426, 21.742], [9.997, 4.373, 19.928], [1.254, 7.463, 17.765], [6.362, 9.544, 19.833], [2.999, 0.759, 23.553], [7.274, 2.51, 15.103], [1.247, 0.427, 21.744], [4.746, 3.156, 21.538], [6.499, 9.817, 22.03], [6.509, 3.903, 19.761], [6.501, 6.006, 23.549], [1.422, 4.271, 17.683], [8.255, 3.15, 21.54], [8.252, 5.679, 21.738], [5.403, 6.096, 16.71], [4.644, 3.197, 19.27], [4.748, 1.905, 23.122], [4.752, 7.152, 23.128], [10.0, 6.004, 23.554], [10.001, 4.565, 22.026], [10.242, 1.887, 19.249], [1.251, 7.15, 23.133], [4.477, 4.52, 17.733], [6.502, 8.448, 23.502], [3.016, 9.715, 19.84], [4.75, 8.404, 21.546], [6.497, 0.759, 23.551], [1.427, 8.568, 19.511], [5.148, 1.531, 18.233], [2.567, 9.249, 16.008], [2.982, 7.137, 19.55], [10.111, 1.204, 13.392], [1.03, 8.097, 11.508], [1.009, 9.266, 13.075], [1.239, 3.3, 12.726], [4.497, 2.598, 14.257], [8.256, 9.26, 17.893], [8.162, 8.215, 15.638], [3.158, 8.397, 13.88], [8.149, 8.561, 19.688], [9.682, 0.935, 16.375], [2.644, 4.038, 9.907], [5.657, 7.317, 14.918], [2.079, 3.145, 16.158]]}, "structure_after_r2SCAN": {"cell_angstrom": [10.5, 10.5, 29.0], "elements": "O O O Si O O Si O O Si Si Si O O Si Si O Si O Si O Si Si Si O O Si O Si O O O Si Si O O Si O O Si O O Si O O O O O O O O O O Si O Si Si O O Si O O O O O O O O Si O O O O O O O Hf Hf Hf Hf Hf Hf O Hf O Hf O O O O Hf O Hf O O O Hf O O Hf O O O O O O Hf Hf O O O O Hf Hf O O O O O O O O O O Hf O O O O O Hf Hf Hf Hf O Hf O Hf O O O O O Hf O O O O Li O La La O La La Li O Li O Li", "tags": "1001000010000011101111011111001000101000010000101111001100011000011101012112222121111112122211222211221111112121212121112122212122112222121212211111111111111111", "positions_angstrom": [[4.843, 9.232, 17.625], [1.394, 6.51, 7.701], [8.62, 4.161, 5.443], [10.181, 5.455, 10.377], [8.257, 10.079, 8.983], [5.277, 7.773, 5.915], [3.845, 8.242, 6.483], [9.301, 0.424, 6.882], [5.042, 8.288, 10.427], [4.896, 7.31, 9.194], [1.675, 0.043, 9.069], [8.517, 4.153, 8.571], [9.757, 8.275, 7.615], [2.667, 0.768, 8.032], [8.346, 10.245, 10.617], [7.059, 2.462, 11.402], [5.937, 2.213, 12.473], [6.628, 7.547, 6.769], [4.306, 5.962, 9.917], [1.306, 8.431, 16.576], [3.812, 2.266, 9.98], [6.019, 5.898, 13.785], [4.367, 3.67, 6.486], [5.576, 9.397, 11.462], [9.792, 9.802, 11.231], [0.759, 4.313, 10.226], [8.683, 4.888, 12.783], [8.959, 9.47, 13.734], [2.022, 5.938, 6.318], [6.277, 7.185, 8.336], [7.183, 9.357, 11.304], [3.202, 4.806, 6.352], [3.911, 0.792, 7.021], [8.727, 9.536, 7.533], [6.43, 2.759, 9.891], [3.847, 7.892, 8.087], [10.275, 9.969, 12.835], [3.892, 2.138, 6.063], [4.679, 3.568, 8.075], [0.535, 7.675, 8.421], [0.061, 2.708, 6.612], [8.008, 3.694, 11.953], [7.195, 4.681, 6.114], [7.486, 8.92, 6.701], [1.434, 8.998, 8.665], [0.747, 5.16, 5.601], [9.886, 5.642, 12.0], [3.81, 9.864, 6.241], [0.107, 6.984, 9.854], [8.109, 1.26, 11.116], [5.021, 9.201, 12.937], [3.093, 1.565, 12.506], [7.202, 4.192, 7.652], [10.064, 4.243, 6.263], [7.574, 6.001, 13.262], [3.729, 5.792, 11.482], [5.148, 2.332, 9.004], [7.341, 6.294, 6.052], [0.371, 0.977, 8.868], [3.567, 1.066, 11.073], [2.308, 0.142, 10.534], [2.702, 7.331, 5.729], [9.688, 4.899, 7.714], [8.979, 2.593, 8.688], [5.714, 4.137, 5.636], [3.119, 4.34, 11.624], [4.996, 5.941, 12.561], [8.638, 5.089, 9.871], [9.943, 1.676, 7.736], [2.711, 6.971, 11.891], [5.21, 1.019, 8.017], [4.956, 0.272, 10.868], [10.128, 0.428, 23.44], [10.221, 9.152, 19.782], [3.106, 4.111, 19.754], [1.379, 2.822, 21.424], [3.132, 4.239, 21.906], [1.379, 1.576, 23.012], [8.385, 6.821, 23.015], [8.084, 4.035, 15.65], [6.631, 4.24, 21.905], [9.755, -0.043, 18.166], [7.584, 5.85, 16.333], [4.84, 8.074, 19.327], [8.736, 3.48, 17.357], [8.638, 0.748, 14.817], [2.859, 1.655, 18.854], [8.39, 8.07, 21.433], [3.326, 1.315, 15.997], [1.381, 5.349, 21.625], [10.132, 9.485, 21.918], [1.382, 8.071, 21.432], [1.332, 2.938, 19.297], [2.462, 3.526, 14.41], [10.135, 8.117, 23.395], [3.13, 8.119, 23.388], [8.38, 1.574, 23.01], [3.129, 2.872, 23.381], [7.185, 10.147, 15.801], [8.544, 2.896, 19.219], [10.13, 2.87, 23.386], [4.88, 0.101, 21.622], [7.988, 1.005, 18.623], [3.584, 6.26, 16.306], [5.927, 4.56, 14.763], [10.55, 8.17, 15.677], [3.38, 0.204, 17.514], [2.788, 5.458, 17.923], [4.882, 5.353, 21.617], [9.396, 4.308, 14.138], [6.628, 2.87, 23.376], [1.249, 9.663, 17.77], [3.128, 9.487, 21.914], [6.659, 10.226, 17.801], [3.135, 5.676, 23.434], [5.807, 6.706, 18.346], [8.382, 0.097, 21.626], [10.132, 4.08, 19.818], [1.36, 7.148, 17.655], [6.492, 9.248, 19.723], [3.13, 0.431, 23.437], [7.427, 2.299, 15.008], [1.378, 0.099, 21.627], [4.878, 2.827, 21.422], [6.63, 9.488, 21.914], [6.63, 3.6, 19.655], [6.632, 5.677, 23.433], [1.536, 3.973, 17.579], [8.386, 2.822, 21.424], [8.383, 5.35, 21.622], [5.511, 5.85, 16.615], [4.77, 2.909, 19.145], [4.879, 1.577, 23.006], [4.883, 6.823, 23.012], [10.131, 5.675, 23.438], [10.132, 4.236, 21.91], [10.361, 1.6, 19.145], [1.382, 6.822, 23.016], [4.622, 4.24, 17.608], [6.633, 8.119, 23.386], [3.13, 9.406, 19.723], [4.881, 8.075, 21.43], [6.628, 0.43, 23.434], [1.546, 8.251, 19.404], [5.26, 1.257, 18.087], [2.684, 8.971, 15.96], [3.114, 6.835, 19.419], [10.234, 1.047, 13.343], [1.176, 7.955, 11.45], [1.118, 9.112, 12.964], [1.274, 3.22, 12.685], [4.514, 2.452, 14.251], [8.372, 8.978, 17.767], [8.274, 7.989, 15.5], [3.282, 8.159, 13.853], [8.277, 8.231, 19.554], [9.842, 0.68, 16.308], [2.621, 3.957, 9.832], [5.731, 7.101, 14.834], [2.031, 2.831, 16.058]]}, "run_times": ["melt and quench of 2 cells with the learned potential PET-MAD, 64 runs (160 atoms): 3,018 to 5,734 s each on 4 vCPUs (AMD EPYC, Intel Xeon).", "r²SCAN relaxation, 128 runs (160 atoms): 147 to 932 s each on 16 vCPUs (AMD EPYC, Intel Xeon).", "HSE06 single point, 4 runs (160 atoms): 391 to 880 s each on 16 vCPUs (AMD EPYC, Intel Xeon)."]}